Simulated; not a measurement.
{"formula": "Na2PbPuF8", "space_group": "Pmmm", "property": "magnetic ground state among collinear orders", "method": {"name": "r²SCAN", "program": "dft", "known_error": "On compounds of Ce, Yb and the actinides in our tests, it told rightly whether a magnet has a net moment or is an antiferromagnet in 29 of 41, and gave moments to 30 of 43 that have no magnetic order."}, "notes": ["The moments are spins alone, and a site's is that within a sphere whose radius is about 0.4 of its atom's shortest bond.", "The values with spin–orbit coupling rest on a further run, with no atom moved and the spins started along c. All the others leave it out. A small change in an actinide's spin doesn't show that the coupling matters little.", "A partly filled 5f shell has several states in r²SCAN, and a calculation can end in one that is up to 0.1 eV per atom above the lowest, with another gap and another ranking of the magnetic orders.", "The moments on plutonium are the spins alone, without the orbital moment, which opposes the spin and is usually as large or larger. The real moments on plutonium, and their order, may be quite different, or they may vanish.", "r²SCAN puts the filled 5f levels of plutonium too high and the empty ones too low, so the real gap may be much wider than r²SCAN's, as it was by 1.5 to 2 eV in our tests of three dioxides."], "caution": "Some of these results are doubtful; see the notes after them.", "structure": {"cell": {"a": 3.944, "b": 5.637, "c": 7.957}, "sites": [["Na", "2q", 0, 0, 0.2336], ["Pb", "1f", 0.5, 0.5, 0], ["Pu", "1h", 0.5, 0.5, 0.5], ["F", "2m", 0, 0.2424, 0], ["F", "2n", 0, 0.2803, 0.5], ["F", "4v", 0.5, 0.2555, 0.283]], "relaxed_in": "r²SCAN", "starting_structure": "a calculated one from the Alexandria database"}, "values": {"magnetic_order": "ferromagnetic", "kind_of_order_is_decided_in_this_method": false, "net_moment_μB_per_formula_unit": 4.0, "magnetisation_T": 0.26, "site_moments_μB": {"Pu": 3.55}, "with_spin_orbit": {"sizes_of_spin_moments_μB": {"Pu": 3.41}, "net_spin_moment_μB_per_formula_unit": 3.86}, "without_it_on_the_same_k_points": {"sizes_of_spin_moments_μB": {"Pu": 3.55}, "net_spin_moment_μB_per_formula_unit": 4.0}, "list_of_orders": null}, "ground_state": {"method": "r²SCAN", "program": "dft", "energy_above_hull_meV_per_atom": 30}, "notes_on_the_results": {"notes": ["A run with spin–orbit coupling can settle in several states, so it was started both afresh and from the saved density of a run without the coupling. The start from the density gives the values with the coupling, since it ended 58 meV per Pu atom below the fresh start, which had a gap of 1.00 eV. These starts can't rule out a still lower state. Each run that read the density was on the DFT code, and its time includes a repeat of the run that saved it.", "The magnetic order is undecided, since the lowest states are too close to rank with confidence. One of them has opposed spins and no net moment, and the values are for another.", "No state is clearly lower than this one, of those found from nine collinear starts. With the full k-points, and relaxed only where that promised a gain, the best other state lies 0.1 meV per Pu lower. That is so slight that parallel spins are shown by convention. In the rougher runs, an opposed order has a gap in r²SCAN that is 0.06 eV wider than parallel spins'.", "The runs that ranked the magnetic orders may have filled the f orbitals differently, so the energies of the first, rougher runs aren't listed."]}}